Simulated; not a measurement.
{"formula": "Cu6Au3Zn", "space_group": "P2_1/m", "property": "plasma frequency and Fermi velocity", "method": {"name": "r²SCAN", "program": "The DFT code and BoltzTraP2 26.3.1", "known_error": "In our tests on 28 metals, its plasma frequencies missed the measured ones by 13% in the median and were mostly too high, most of all in the magnets Fe and FeSn, at 1.7 and 2.6 times the measured."}, "notes": ["BoltzTraP2 interpolated the bands from 12364 irreducible k-points. The sums over the Fermi surface are at 300 K, without spin–orbit coupling. The plasma frequency is Drude's, unscreened. All electrons are taken to have one mean free path λ, which isn't calculated. Correlations that make electrons heavier are left out."], "structure": {"cell": {"a": 7.13, "b": 4.357, "c": 9.496, "beta": 113.24}, "sites": [["Cu", "2e", 0.0517, 0.25, 0.3648], ["Cu", "2e", 0.1647, 0.25, 0.6726], ["Cu", "2e", 0.2488, 0.25, 0.961], ["Cu", "2e", 0.4607, 0.25, 0.573], ["Cu", "2e", 0.6797, 0.25, 0.1775], ["Cu", "2e", 0.8832, 0.25, 0.7772], ["Au", "2e", 0.3505, 0.25, 0.2726], ["Au", "2e", 0.5582, 0.25, 0.8785], ["Au", "2e", 0.7721, 0.25, 0.4775], ["Zn", "2e", 0.9608, 0.25, 0.0705]], "relaxed_in": "r²SCAN", "starting_structure": "a calculated one from the Alexandria database"}, "values": {"plasma_frequency_eV": 6.84, "rms_fermi_velocity_1e5_m_per_s": 9.32, "resistivity_times_mean_free_path_1e-16_ohm_m2": 10.2, "lowest_plasma_frequency_eV": 6.43, "highest_plasma_frequency_eV": 7.37, "resistivity_times_mean_free_path_along_best_axis_1e-16_ohm_m2": 8.95, "resistivity_times_mean_free_path_along_worst_axis_1e-16_ohm_m2": 11.2}, "ground_state": {"method": "r²SCAN", "program": "dft", "energy_above_hull_meV_per_atom": 24, "magnetic_order": "none"}, "notes_on_the_results": {"notes": ["The plasma frequency is 7.37 eV along b, 6.69 at 12° from [101] and 6.43 at 6° from [10−1], with a root mean square of 6.84. On their own k-mesh, these sums have 0.28 states per eV and atom at the Fermi level.", "The resistivity times λ is 8.95 × 10⁻¹⁶ Ω m² along b, 10.7 at 19° from the normal to the ab plane and 11.2 at 19° from a, with a harmonic mean of 10.2."]}, "run_times": {"this_property": ["r²SCAN single point with band energies, 50 runs (20 atoms, 180 k-points): from 37 s (bands at 80 k-points) to 3.0 min (bands at 458 k-points) on 16 vCPUs (Intel Xeon), summing to 89 min.", "BoltzTraP2, band interpolation and Boltzmann transport, 4 runs (20 atoms): from 13 s (11 bands, 80 irreducible k-points) to 26 s (12 bands, 574 irreducible k-points) on 4 vCPUs (AMD EPYC), summing to 84 s.", "BoltzTraP2, band interpolation and Boltzmann transport, 2 runs (20 atoms, 12 bands): 2.7 min (4,372 irreducible k-points) and 7.8 min (12,364 irreducible k-points) on 32 vCPUs.", "Together these used 29 vCPU-hours."]}}